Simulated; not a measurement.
{"property": "core-level binding energies and their shifts (XPS)", "surface": "Ru(0001), with a quarter layer of O in hcp hollows (2×2)", "species": "Br (bromine atom), adsorbed whole. It is bonded to 3 Ru of the surface, in a hollow with no atom of the next layer beneath it.", "structure_from": "r²SCAN+rVV10 in our DFT code relaxed it, after a search with a learned potential. It's the lowest structure found in which the adsorbate stays whole, and its reactions, which may lead lower, weren't searched for. In that functional it lies at -3.33 eV from the clean slab and the free adsorbate.", "series": ["Core levels after adsorption of single atoms on Ru(0001), with a quarter layer of O in hcp hollows (2×2), changing the element", "Core levels after adsorption of Br on the metals, nitrides and oxides that meet in selective deposition, changing the surface", "Core levels after adsorption of Br on Ru(0001), changing how the surface is ended"], "slab": "The slab was cut from the bulk crystal, with 4 atomic layers. The lowest 2 are held at the bulk's places. Here its cell has 64 Ru, 4 O and Br in all, on 1.01 nm², which makes 0.99 of the added species per nm².", "definition": "A binding energy is the energy that takes one electron out of that atom's core shell, with the other electrons relaxed and the nuclei held, as in the main line of an X-ray photoelectron spectrum (XPS). It counts from the Fermi level. For a shift from a gas, the clean face's work function is added. A shift is this line less the other, so that a positive one is a higher binding energy. Its initial-state part is the change in the depth of the shell's Kohn–Sham level without a hole, and its final-state part is the rest, which is negative where the hole is better screened. Satellites, multiplets and vibrations are left out.", "method": "Plane-wave PAW DFT in VASP 6.6.1, in r²SCAN, RPBE and PBEsol, all on that one structure, with a cutoff of 450 eV, real-space projectors, Gaussian smearing of 0.15 eV, a shifted 3×3 mesh, and the Coulomb kernel cut off across the vacuum. The PAW files are Ru, O and Br_GW. Each energy is the difference of two self-consistent total energies, with and without the hole (ΔSCF). The hole is spherical and has no spin, and the rest of the core is frozen. The runs have no spin. The electron goes to the Fermi level. Our own classical correction, for a charge and its mirror image with the calculated dipole, takes out the repulsion of the hole's periodic images. Charges are Bader's, from critic2, and count the hole's own. They're only a rough guide to a shift, since a hole makes its atom's basin swell, and the border between two atoms of one element moves easily. So a species' gain of Bader electrons overstates what the hole draws from the slab, most of all where its atom is bonded to the surface. A bond here is a distance within about 0.4 Å of the sum of two covalent radii.", "scale": "The calculation gives only differences, so each functional is made to match one measured line of each element, which no shift depends on: Br 3d5/2 at 77.36 eV in HBr gas (as given by Beach, 1985); Ru 3d5/2 at 280 eV from the Fermi level in ruthenium (as given by the X-Ray Data Booklet).", "known_errors": "Our lab check was on faces of metals, clean and with atoms or small molecules. r²SCAN missed 19 measured shifts of the substrate's own top atoms by 0.07 eV on average, or 20% of their mean size (RPBE by 0.06 eV and PBEsol by 0.06 eV), and by 0.1 at most, and had the right sign in 15 of the 15 of 0.2 eV or more. It missed 34 binding energies by 0.20 eV on average, or 0.05% (RPBE by 0.26 eV and PBEsol by 0.27 eV), and by 0.7 at most. In a change of those from one species or surface to another it missed by 0.29 eV, or 23% of the changes' mean size. That met our own marks. On the molecules by which we chose the PAW files, r²SCAN's shifts differed on average from those of all-electron PySCF, whose whole core relaxes, by 0.08 eV for Br (3%; 4 molecules; 0.01 eV in the final-state part alone) and 0.34 eV for Ru (5%; 3 molecules; 0.07 eV in the final-state part alone). In tests on Al, Cu or Ru, a line moved by 0.02 eV on average and 0.07 at most with the holes twice as far apart, at the same coverage (6 holes, in PBEsol); by 0.01 eV on average and 0.02 at most with a finer k-mesh (6 holes, in PBEsol); by 0.04 eV on average and 0.14 at most with a cutoff of 600 eV and exact projectors (6 holes, in r²SCAN). At the top of a tall species the holes' distance moved one by 0.11 eV. No thicker slab of a metal was tested. No shift of a surface species from a free molecule was checked against measurements, and such a one also has the error of the face's vacuum level. The lines are for this coverage, and include the field of the species in the other cells. In three PBEsol tests outside metals, a quarter of the coverage moved a line by 0.14 to 0.37 eV, or 14 to 27% of the species' change to the vacuum level. A line also depends on its structure: bonds 0.02 Å shorter moved one molecule's Hf 4f by 0.22 eV.", "substrate": {"about": "Its own lines are of a hole in a supercell of 96 atoms of the bulk crystal, at the slab's calculated lattice. The scales' crystals have lattices of their own, so even a pure metal's line can differ a little from the one that sets its scale.", "binding_energy_eV": {"Ru 3d5/2": {"r²SCAN": 279.99, "RPBE": 280.0, "PBEsol": 279.99}}, "clean_face's_work_function_eV": {"r²SCAN": 5.21, "RPBE": 5.02, "PBEsol": 5.3}, "work_function_with_the_species_in_r²SCAN_eV": 5.05}, "lines": [{"line": "Br 3d5/2", "atom": "Br1", "which_is": "Br, bonded to 3 Ru of the surface", "atoms_like_it_with_itself": 1, "bond_lengths_ang": {"surface Ru": [2.6, 2.6, 2.61]}, "height_over_the_clean_face's_outermost_heavy_atom_ang": 1.0, "binding_energy_eV": {"r²SCAN": 69.11, "RPBE": 69.22, "PBEsol": 69.22}, "shifts": [{"from": "free HBr's Br bonded to H", "eV": {"r²SCAN": -3.04, "RPBE": -3.12, "PBEsol": -2.84}, "initial-state_part_in_r²SCAN_eV": 1.11, "final-state_part_in_r²SCAN_eV": -4.15}], "in_r²SCAN": {"bader_charge_without_and_with_the_hole_e": [-0.29, 0.08], "species'_gain_of_bader_electrons_with_the_hole": 0.63, "correction_for_the_hole's_images_already_included_eV": -0.01}}, {"line": "Ru 3d5/2", "atom": "Ru2", "which_is": "surface Ru bonded to O and 9 Ru, and to Br of the species", "atoms_like_it_with_itself": 3, "bond_lengths_ang": {"O": [2.01], "Ru": "2.59 to 2.83", "species Br": [2.6]}, "height_over_the_clean_face's_outermost_heavy_atom_ang": -1.1, "binding_energy_eV": {"r²SCAN": 280.19, "RPBE": 280.18, "PBEsol": 280.18}, "shifts": [{"from": "the substrate's own line", "eV": {"r²SCAN": 0.2, "RPBE": 0.18, "PBEsol": 0.19}, "initial-state_part_in_r²SCAN_eV": 0.25, "final-state_part_in_r²SCAN_eV": -0.05}], "in_r²SCAN": {"bader_charge_without_and_with_the_hole_e": [0.3, -0.02], "correction_for_the_hole's_images_already_included_eV": 0.0}}], "agreement_of_the_functionals": {"shifts_whose_sign_they_agree_on": 2, "shifts_whose_sign_they_disagree_on": 0, "their_mean_span": "0.15 eV, or 9% of the shifts' mean size"}, "clean_face's_top_atoms'_binding_energies_in_r²SCAN_eV": ["Ru bonded to O and 9 Ru, 1.1 Å deep: 280.10", "Ru bonded to 9 Ru, 1.2 Å deep: 279.49", "Ru bonded to 12 Ru, 3.2 Å deep: 280.20"], "structure": {"about": "In Å, with z along the outward normal. The atoms with lines are numbered, and the rest of the species and the slab's nearest atoms follow.", "cell_ang": [[10.788, 0.0, 0.0], [-5.394, 9.343, 0.0], [0.0, 0.0, 19.0]], "atoms": ["Br1 0.00 0.00 0.00", "Ru2 -0.01 -1.51 -2.12", "O 0.00 -3.19 -1.01", "Ru -1.33 -0.77 -4.22", "Ru 1.32 -0.76 -4.22", "Ru 1.30 0.76 -2.12", "Ru -1.31 0.76 -2.12", "Ru 0.00 -3.11 -4.26", "Ru 2.71 -1.57 -2.23", "Ru -2.73 -1.57 -2.23", "Ru -1.44 -3.94 -2.14", "Ru 1.44 -3.94 -2.14", "O -2.77 1.60 -1.01", "O 2.76 1.60 -1.01"]}, "run_times": ["the ground state of a slab in VASP, in PBEsol and then RPBE and then r²SCAN (69 atoms): 1,094 s on 16 vCPUs (AMD EPYC).", "a core hole of a slab in VASP, in PBEsol and then RPBE and then r²SCAN, 2 runs (69 atoms): 1,337 to 1,534 s each on 16 vCPUs (AMD EPYC, Intel Xeon)."]}